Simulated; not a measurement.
{"property": "adsorption energy", "adsorbate": "MoOCl4", "adsorbate_name": "tetrachlorooxomolybdenum", "adsorbate_formula": "Cl4MoO", "surface": "bare Cu₂O(111)", "series": ["Adsorption of compounds of Mo on bare Cu₂O(111), changing the ligands", "Adsorption of MoOCl4 on bare oxides, changing the oxide"], "definition": "The energy of the slab with one adsorbate, less those of the relaxed clean slab and the free adsorbate, so that a negative one means binding. It has no zero-point, thermal or spin–orbit term.", "method": "Plane-wave PAW DFT, with a dipole correction and Gaussian smearing of 0.01 eV, extrapolated to none. r²SCAN+rVV10 relaxed the slabs at a cutoff of 570 eV with the Γ point. rev-vdW-DF2, RPBE-D3 and HSE06-D3 are self-consistent single points on those structures, at 510 eV. D3 is the dftd3 library's, with zero damping for RPBE and Becke–Johnson damping for HSE06. The free adsorbate is in a box, at Γ. The DFT code's cutoffs are the middle of a smooth edge, and its single points have its search for lower electronic states. Its runs with the adsorbate are spin-polarised, with a free moment. This state may have a partly filled band, so it and the clean slab also had single points with a Γ-centred 3×3 mesh. Those move its energy in r²SCAN+rVV10 only by 0.04 eV (1% of the first value), and the first mesh's values are kept.", "slab": "The slab was cut from the bulk crystal, with 4 trilayers, of which the lowest 2 are held. Its back is bare and relaxed. Its cell has 32 O and 64 Cu, and one adsorbate on one side, which is 0.81 per nm².", "search": "The learned potential PET-MAD with D3 and another learned potential proposed poses from 208 starts and 48 further moves. DFT took a few steps in 13 trials, and went on to relax 5. The search was for the whole molecule, and didn't look for its reactions, whose products may lie much lower. Starts were put in contact, so a barrier may lie between the gas and a structure here.", "known_errors": "Against 25 measured energies of small molecules on bare MgO, TiO₂ and ZnO, r²SCAN+rVV10 passed our check. It missed them by 0.12 eV on average (20% of their mean), always binding too strongly, and changes between like cases by 0.08 eV (23%). The other methods' errors in the energies were 9% in rev-vdW-DF2, 17% in RPBE-D3, 24% in HSE06-D3 and 19% in ωB97M-V. None of those adsorbates had Cl or Mo, so this case counts as unchecked. In 76 adsorptions of molecules on silicon and, less often, its oxide and nitride, mostly weak ones, the mean differences from our values corrected to CCSD(T) were 8% (0.05 eV) for r²SCAN+rVV10, 10% for rev-vdW-DF2, 12% for ωB97M-V, 15% for RPBE-D3 and 17% for HSE06-D3. In 70 random cases, two searches that were at least as thorough as this one differed by over 0.05 eV in five (by up to 1.2 eV, or about 50%), and in a sixth only one of them found a minimum with the molecule whole. So a lower structure is missed in a few per cent or more. In 25 cases, 1.3 to 2 times the area moved the energy by 0.02 eV on average (1%), and 0.19 at most. In 27 cases on nine crystalline faces, a slab half as thick again moved it by 0.01 eV on average (1%) and 0.08 at most, but on rutile TiO₂(110) the thickness moved it by up to 0.3 eV (12%).", "notes": ["This is the stoichiometric face, whose singly bonded Cu have sunk sideways, 1.6 Å from their sites, and move easily. A face without them may be more stable, and wasn't tried.", "The energies here count from a higher, metastable form."], "doubts": ["Some of these results are doubtful; see the notes after them."], "adsorption_energy_eV": {"r²SCAN+rVV10": -3.73, "rev-vdW-DF2": -3.04, "RPBE-D3": -3.26, "HSE06-D3": -3.7}, "agreement": "The 4 functionals agree on the sign. They span 0.69 eV, or 18% of r²SCAN+rVV10's value.", "lower_product_from_another_start": {"about": "So in r²SCAN+rVV10 the whole adsorbate is at best metastable. The barrier to this wasn't calculated and may be high, and other products may lie lower.", "binding": "It is split into Cl3MoO (bonded to the surface's Cu and O) and Cl (bonded to the surface's Cu). Within the adsorbate 1 Mo–Cl bond opened.", "energy_from_the_same_zero_eV": {"r²SCAN+rVV10": -4.54, "rev-vdW-DF2": -3.77, "RPBE-D3": -4.39, "HSE06-D3": -5.05}}, "in_r²SCAN+rVV10": {"geometry": {"about": "A bond here is a distance within 0.4 Å of the sum of two covalent radii, or 0.3 Å with H.", "binding": "2 of its Cl are each bonded to 1 Cu of the surface; its Mo is bonded to 1 O of the surface; its O is bonded to 1 Cu of the surface.", "bonds_to_the_surface": {"adsorbate Cl (which had bonds to 1 Mo) to surface Cu (which had bonds to 1 O)": {"ang": [2.16, 2.17], "bond_index_ICOBI": [0.39, 0.36]}, "adsorbate Mo (which had bonds to 4 Cl and 1 O) to surface O (which had bonds to 3 Cu)": {"ang": [2.06], "bond_index_ICOBI": [0.53]}, "adsorbate O (which had bonds to 1 Mo) to surface Cu (which had bonds to 1 O)": {"ang": [1.87], "bond_index_ICOBI": [0.29]}}, "height_of_its_lowest_O_over_the_outermost_O_ang": 1.19, "its_most_changed_bonds_free_and_adsorbed_ang": {"Mo–Cl": [[2.289, 2.758], [2.289, 2.587], [2.289, 2.343], [2.289, 2.273]], "Mo–O": [[1.651, 1.739]]}, "largest_move_in_the_slab_but_for_H_ang": {"Cu": 1.7}, "shortest_distance_to_its_periodic_images_ang": 7.56}, "parts_of_the_energy_eV": {"straining_the_slab": 1.47, "straining_the_adsorbate": 2.69, "joining_the_two_in_those_shapes": -7.89}, "rVV10's_term_within_the_whole_eV": -0.61, "bader_charges_e": {"net_on_the_adsorbate's_atoms": -0.81, "at_its_closest_bonds_before_and_after": {"adsorbate Cl (which had bonds to 1 Mo)": [-0.44, -0.57], "adsorbate Mo (which had bonds to 4 Cl and 1 O)": [2.39, 2.21], "surface O (which had bonds to 3 Cu)": [-1.08, -1.15], "adsorbate O (which had bonds to 1 Mo)": [-0.65, -0.9]}}, "dipole_of_the_free_adsorbate_debye": 0.21, "shift_of_the_vacuum_level_on_adsorption_eV": 0.86, "moments_muB": {"free_adsorbate": 0.0, "clean_slab": 0.0, "slab_with_the_adsorbate": 0.0, "of_which_on_the_adsorbate_by_hirshfeld": -0.9, "largest_on_an_atom_of_the_slab": {"Cu": 0.09}}, "vibrations": {"about": "Harmonic and unscaled. The slab is fixed but for atoms bonded to the adsorbate (unless 6.5 or more times as heavy as their partner), so some modes are partly the slab's. The zero-point change is with all of it fixed. The adsorbed list has only modes with over 12% of their kinetic energy on the adsorbate, so it may lack the Mo–O stretching against the surface, in which mostly the slab's lighter atom moves. Modes against the surface are rough, and those under 100 cm⁻¹ aren't listed.", "free_per_cm": [1054, 408, 406, 394, 307, 260, 259, 224, 175, 158, 157], "adsorbed_per_cm": [828, 411, 400, 346, 341, 327, 268, 221, 203, 189, 180, 172, 160, 134, 127, 121, 115, 107, 100], "change_of_zero_point_energy_on_adsorption_eV": 0.01}, "other_relaxed_structures": [{"binding": "It is split into Cl3MoO (bonded to the surface's Cu and O) and Cl (bonded to the surface's Cu). Within the adsorbate 1 Mo–Cl bond opened.", "energy_from_the_same_zero_eV": -3.96}], "structure": {"about": "In Å, from the slab's nearest atom, with z along the outward normal.", "cell_ang": [[11.965, 0.0, 0.0], [-5.982, 10.362, 0.0], [0.0, 0.0, 30.0]], "adsorbate": ["Mo 2.02 -1.55 2.02", "O 0.92 -0.27 1.61", "Cl 2.47 -1.57 4.25", "Cl 4.31 -0.35 1.91", "Cl 0.28 -3.08 2.33", "Cl 3.41 -3.93 1.90"], "nearest_atoms_of_the_slab": ["Cu 0.00 0.00 0.00", "O 2.47 -1.82 0.03", "Cu 3.01 -4.69 -0.08", "Cu 5.11 0.00 -0.07", "Cu 2.60 -0.04 -0.59", "Cu 0.89 -2.64 -0.45", "Cu 4.20 -2.43 -0.44", "O -0.78 -3.39 -0.64", "Cu -0.80 -5.13 -0.07", "Cu 5.92 -4.92 -0.13", "O 2.54 1.81 -0.58", "Cu -2.00 -2.10 -0.19", "Cu 1.12 2.86 -0.09", "O 5.91 -3.13 -0.58", "Cu 4.00 2.78 -0.04", "O -0.36 0.36 -1.80", "O 5.75 -6.56 0.57"]}}, "orbital_levels_from_the_vacuum_eV": {"about": "A thin slab's edges differ from a thick crystal's, and may be those of either face. An empty level within 1.2 eV of the vacuum is left out.", "r²SCAN+rVV10": {"clean_slab_over_the_whole_zone": {"highest_filled": -5.16, "lowest_empty": -4.29}, "free_adsorbate": {"highest_filled": -7.88, "lowest_empty": -6.22}, "with_the_adsorbate_on_the_mesh": {"highest_filled": -5.97, "lowest_empty": -5.89, "shares_of_those_on_the_adsorbate": [0.02, 0.02]}}, "HSE06": {"clean_slab_over_the_whole_zone": {"highest_filled": -5.8, "lowest_empty": -3.76}, "free_adsorbate": {"highest_filled": -8.49, "lowest_empty": -6.0}, "with_the_adsorbate_on_the_mesh": {"highest_filled": -6.57, "lowest_empty": -6.21, "shares_of_those_on_the_adsorbate": [0.01, 0.01]}}}, "notes_on_the_results": {"doubts": ["It counts as whole, but has 1 Mo–Cl bond stretched by over 18%, and so has gone part of the way to a reaction.", "With the adsorbate the slab has little or no gap in r²SCAN+rVV10, so the energy may depend more than usual on the cell, the mesh and the functional.", "An atom of the slab more than 5 Å from the adsorbate moved by 0.8 Å, so the value may depend on the size of the cell."]}, "runs_below": "They are those on the slab with its adsorbate, and any that ran out of memory. The references' had like inputs, and are left out with their warnings. The first steps were stopped after six on purpose, which the DFT code can call a failure.", "run_times": ["relaxations with a learned potential, and not DFT (102 atoms): 34 s on one shared H100.", "search for poses with the learned potential PET-MAD-S 1.6.0 and D3 (102 atoms): 806 s on 16 vCPUs (Intel Xeon).", "r²SCAN+rVV10 first steps from several poses in the DFT code, 4 runs (102 atoms): 269 to 1,509 s each on 8 vCPUs (AMD EPYC, Intel Xeon).", "r²SCAN+rVV10 relaxation, 7 runs (102 atoms): 126 to 943 s each on 8 vCPUs (AMD EPYC, Intel Xeon).", "r²SCAN+rVV10 forces at displaced structures, for vibrations, in the DFT code (102 atoms): 3,874 s on 8 vCPUs (Intel Xeon).", "r²SCAN+rVV10 single point, 6 runs (102 atoms): 257 to 638 s each on 8 vCPUs (AMD EPYC).", "run in the DFT code that needed more memory, 6 runs: 153 to 1,890 s each on 8 vCPUs (AMD EPYC, Intel Xeon).", "r²SCAN+rVV10 single point, 2 runs (102 atoms): 213 to 443 s each on 16 vCPUs (AMD EPYC, Intel Xeon).", "rev-vdW-DF2 and RPBE single points, 2 runs (102 atoms): 274 to 282 s each on 8 vCPUs (AMD EPYC).", "HSE06 single point, 2 runs (102 atoms): 3,573 to 3,811 s each on 16 vCPUs (Intel Xeon).", "ωB97M-V single point (102 atoms): 6,220 s on 16 vCPUs (Intel Xeon).", "r²SCAN+rVV10 forces at displaced structures, for vibrations, in the DFT code (102 atoms): 3,752 s on 16 vCPUs (Intel Xeon).", "r²SCAN+rVV10 single point (102 atoms): 453 s on 32 vCPUs (AMD EPYC)."]}